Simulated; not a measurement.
{"formula": "BaZnIn3", "space_group": "I-4m2", "property": "optical response and colour of a metal", "method": {"name": "r²SCAN", "program": "dft", "known_error": "In our tests on 21 metals, its reflectance near 633 nm missed the measured one by 4 percentage points in the median, but by 19 to 28 in copper, TiN and AuAl₂, and in an earlier test by 38 in VN."}, "notes": ["The spectrum is that of independent particles, without local fields or spin–orbit coupling. The free electrons' damping isn't calculated, but taken as 0.1 eV. The transitions between bands are smeared by 0.1 eV, and their lifetimes, which would smooth peaks and dips, are left out.", "A reflectance is a flat surface's at normal incidence, and the colour is that of its mirror reflection in daylight. They and ε are means over polarisations. The film is free-standing and has that mean ε, and the sunlight is AM1.5G. The sphere is far smaller than the wavelength, and a value for a range is a mean over photon energy.", "The lowest plasmon is taken as the first energy at which ε₁ rises through zero with an ε₂ under 2, or under 5 if that zero is sharp. The strongest peak of energy loss can lie far higher. Over 8 eV ε₁ often grazes zero, so the plasmon can be many eV wide, and another zero could have counted. Its energy hasn't been tested against measurement."], "caution": "The crystal's structure or ground state is in some doubt; see the notes after the results.", "structure": {"cell": {"a": 4.83, "c": 12.011}, "sites": [["Ba", "2a", 0, 0, 0], ["Zn", "2c", 0, 0.5, 0.25], ["In", "2d", 0, 0.5, 0.75], ["In", "4e", 0, 0, 0.3802]], "relaxed_in": "r²SCAN", "starting_structure": "a calculated one from the Open Quantum Materials Database"}, "values": {"unscreened_plasma_energy_of_free_electrons_eV": 4.63, "least_unscreened_plasma_energy_over_polarisations_eV": 3.82, "polarisation_of_plasmon_and_onset": "across c", "lowest_plasmon_eV": 10.57, "interband_onset_eV": null, "reflectance_percent": {"450 nm": 60, "550 nm": 58, "633 nm": 57, "650 nm": 58}, "permittivity_at_633_nm": {"ε1": -1.4, "ε2": 23}, "interband_ε2": {"0.5 eV": 45, "0.75 eV": 18, "1 eV": 16, "1.25 eV": 18, "1.5 eV": 23, "2 eV": 23, "3 eV": 14, "5 eV": 4.3}, "plasmonic_quality_−ε1/ε2_at_633_nm": 0.06, "colour_CIELAB": {"L*": 81, "a*": 0, "b*": -2, "C*": 2}, "sunlight_absorbed_by_an_opaque_piece_percent": 40, "daylight_through_a_10_nm_film_percent": 19, "width_of_hyperbolic_range_eV": 0.0, "absorption_of_a_small_sphere_in_water_um2_per_um3": {"400 to 700 nm": 13, "700 to 1350 nm": 5.8}, "mean_interband_ε2_from_800_to_2500_nm": 21}, "ground_state": {"method": "r²SCAN", "program": "dft", "energy_above_hull_meV_per_atom": 41, "magnetic_order": "none"}, "notes_on_the_results": {"notes": ["The free electrons' plasma energy is 4.63 eV (5.0 across c and 3.8 along c). The plasmon is given for light polarised across c, where the crystal conducts best. That polarisation's ε₁ first rises through zero at 1.25 eV, but with an ε₂ of 16 that is too damped to count as a plasmon. The lowest zero that is sharp, or has little loss, is the plasmon at 10.57 eV.", "Up to 8 eV, the mean ε₂ of the transitions between bands has a local peak of 29 at 1.7 eV. For light polarised across c, the ε₂ of the transitions between bands is already over 1 at 0.3 eV, the lowest energy that is looked at, so no onset is given. A clear window, in which it stays under 1 just above the plasmon, is looked for only where the plasmon lies under 5 eV.", "At 633 nm, by axis, ε is −2.2 + 23i across c and 0.16 + 24i along c.", "Between 0.5 and 5 eV, a small sphere of it in water absorbs with its most prominent peak at 1.21 eV, where its cross-section for each volume is 6.7 μm² per μm³ and ε is −1.6 + 16i for the polarisation that absorbs most. By 5 eV that cross-section has risen further, to 116. The sphere's plasmon needs ε₁ near −3.5 and a small ε₂.", "From 0.88 eV to 1.25 eV, ε₁ is negative for one polarisation and positive for another, and that is the widest of several such stretches. But to count as hyperbolic it has to be larger in size than ε₂ in both, and no such range is 0.05 eV wide. Within that stretch it comes nearest at 1.13 eV, where ε is −5.2 + 16i across c and 7.4 + 25i along c.", "The remaining notes are on the crystal's structure and ground state.", "The crystal lies 41 meV per atom above another structure of this formula, one from the Materials Project in space group I4mm."]}, "run_times": {"this_property": ["r²SCAN single point with independent-particle optics (5 atoms, 512 k-points, 75 bands, k·p interpolation between the k-points): 77 s on 4 vCPUs (Intel Xeon)."]}}